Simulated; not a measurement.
{"formula": "Sr2AgAs", "space_group": "Amm2", "property": "plasma frequency and Fermi velocity", "method": {"name": "r²SCAN+rVV10", "program": "The DFT code and BoltzTraP2 26.3.1", "known_error": "In our tests on 28 metals, its plasma frequencies missed the measured ones by 13% in the median and were mostly too high, most of all in the magnets Fe and FeSn, at 1.7 and 2.6 times the measured."}, "notes": ["BoltzTraP2 interpolated the bands from 2040 irreducible k-points. The sums over the Fermi surface are at 300 K, without spin–orbit coupling. The plasma frequency is Drude's, unscreened. All electrons are taken to have one mean free path λ, which isn't calculated. Correlations that make electrons heavier are left out."], "caution": "Some of these results are doubtful; see the notes after them.", "values": {"plasma_frequency_eV": 0.53, "rms_fermi_velocity_1e5_m_per_s": 2.23, "resistivity_times_mean_free_path_1e-16_ohm_m2": 428, "lowest_plasma_frequency_eV": 0.4, "highest_plasma_frequency_eV": 0.7, "resistivity_times_mean_free_path_along_best_axis_1e-16_ohm_m2": 272, "resistivity_times_mean_free_path_along_worst_axis_1e-16_ohm_m2": 631}, "structure": {"cell": {"a": 4.568, "b": 4.344, "c": 11.686}, "sites": [["Sr", "2a", 0, 0, 0], ["Sr", "2b", 0.5, 0, 0.2749], ["Ag", "2a", 0, 0, 0.7092], ["As", "2b", 0.5, 0, 0.5569]], "relaxed_in": "r²SCAN+rVV10", "starting_structure": "a calculated one from the Alexandria database"}, "ground_state": {"method": "r²SCAN+rVV10", "program": "dft", "energy_above_hull_meV_per_atom": 111, "magnetic_order": "none"}, "notes_on_the_results": {"notes": ["The plasma frequency is 0.70 eV along b, 0.44 along a and 0.40 along c, with a root mean square of 0.53. On their own k-mesh, these sums have 0.063 states per eV and atom at the Fermi level.", "The resistivity times λ is 272 × 10⁻¹⁶ Ω m² along b, 571 along a and 631 along c, with a harmonic mean of 428.", "In this method it has few carriers, whose number rests on a slight overlap of the bands, so these figures are only rough.", "The remaining notes are on the crystal's structure and ground state.", "The ground state's bands, in r²SCAN+rVV10, touch or overlap only slightly, and that functional can close a real gap."]}, "run_times": {"this_property": ["r²SCAN+rVV10 single point with band energies (4 atoms, 420 k-points, bands at 132 k-points): 25 s on 4 vCPUs (AMD EPYC).", "r²SCAN+rVV10 single point with band energies, 6 runs (4 atoms, 420 k-points): from 8 s (bands at 320 k-points) to 23 s (bands at 318 k-points) on 16 vCPUs, summing to 83 s.", "BoltzTraP2, band interpolation and Boltzmann transport, 4 runs (4 atoms, 3 bands): from 3 s (132 irreducible k-points) to 22 s (2,040 irreducible k-points) on 4 vCPUs (AMD EPYC), summing to 33 s.", "Together these used 26 vCPU-minutes."]}}